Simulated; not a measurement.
{"formula": "CrN", "space_group": "P6_3/mmc", "property": "Bader charges", "method": {"name": "r²SCAN, with Bader's analysis of the density", "program": "our DFT code", "known_error": "In our tests on over 100 crystals, our DFT code's and VASP's mean charges of an element differed by 0.01 e in the median, and by about 0.3 e at most, in perchlorates, where our DFT code's match a calculation with all the electrons."}, "notes": ["Sites are numbered by element in the order of the structure's list, and are given only where an element's atoms differ by 0.05 e or more.", "A Bader charge is not an oxidation state: in a salt it's usually smaller, and in an alloy it also counts how the atoms share the space.", "Our own script averages the atoms' charges, and gives any maximum of the density on a bond between two like atoms of a non-metal or metalloid to those atoms.", "Electrons between the atoms, as in an electride, count as an atom's unless the density has a maximum there.", "The remaining notes are on the crystal's structure and ground state.", "r²SCAN can give a metal moments that are too large, or that the real one lacks, and can choose the wrong order."], "caution": "The crystal's structure or ground state is in some doubt; see the notes after the results.", "values": {"mean_charges_e": {"Cr": 1.5, "N": -1.5}, "charges_of_unlike_sites_e": {"Cr1": 1.55, "Cr2": 1.46}, "mean_basin_volumes_Å3": {"Cr": 7.8, "N": 9.8}}, "structure": {"cell": {"a": 2.819, "c": 10.211}, "sites": [["Cr", "2a", 0, 0, 0], ["Cr", "2b", 0, 0, 0.25], ["N", "4f", "1/3", "2/3", 0.1231]], "relaxed_in": "r²SCAN", "starting_structure": "a guess, made by putting other elements into another crystal's structure, and relaxing or resizing it with learned potentials"}, "ground_state": {"method": "r²SCAN", "program": "our DFT code", "energy_above_hull_meV_per_atom": 223, "magnetic_order": "antiferromagnetic"}, "notes_on_the_results": {"notes": ["The remaining notes are on the crystal's structure and ground state.", "The crystal lies 223 meV per atom above another structure of this formula, a measured one (COD 9016422) in space group Fm-3m.", "In its magnetic order, a distortion strains the crystal by up to 2.6% and shifts atoms by up to 0.04 Å, which is averaged out in the structure that is given.", "The ground state's bands, in r²SCAN, touch or overlap only slightly, and that functional can close a real gap."]}, "run_times": {"this_property": ["Our DFT code, r²SCAN single point with Bader charges (16 atoms, 648 k-points, spin-polarised): 24 s on 16 vCPUs (AMD EPYC)."]}}